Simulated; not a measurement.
{"formula": "InNb3O9", "space_group": "P2_1", "property": "refractive index and optical absorption", "method": {"name": "r²SCAN by independent particles, moved to HSE06's gap, without excitons, local fields, phonons or spin–orbit coupling", "program": "dft", "known_error": "In our tests on 54 crystals with direct gaps over 1.2 eV, it missed the refractive index measured below the gap by 3% on average, while Abbe numbers were about a quarter too high, and absorption near the edge was often only half the measured."}, "notes": ["The onsets share the error of HSE06's gap. In our tests on 35 oxides of early transition metals to which it gave over 4 eV, HSE06's gap was always wider than the measured one, mostly an edge of absorption, by 1.0 eV on average.", "Coordinates of k are in the reciprocal axes of the conventional cell.", "The remaining notes are on the crystal's structure and ground state.", "In a wide-gap oxide of Ti, V, Nb, Ta, Mo or W, the gap in r²SCAN is typically 0 to 15% below the measured edge of absorption, by our tests."], "values": {"refractive_index_at_long_wavelengths": 2.25, "electronic_permittivity": 5.07, "refractive_index_at_589_nm": 2.33, "refractive_index_at_589_nm_by_polarisation": {"along b": 2.31, "at 6° from c": 2.32, "nearly perpendicular to the bc plane": 2.34}, "birefringence_at_long_wavelengths": 0.028, "birefringence_at_589_nm": 0.03, "abbe_number": 23, "onset_of_direct_absorption_at_1_per_μm_eV": 4.61, "onset_above_band_gap_eV": 0.32, "onset_of_direct_absorption_at_10_per_μm_eV": 4.77, "direct_absorption_at_589_nm_per_μm": 0, "efficiency_of_an_ideal_solar_cell_0.5_μm_thick_by_direct_absorption_percent": 0.0}, "structure": {"cell": {"a": 5.095, "b": 7.496, "c": 8.265, "beta": 91.67}, "sites": [["In", "2a", 0.0255, 0, 0.4447], ["Nb", "2a", 0.0096, 0.1989, 0], ["Nb", "2a", 0.4703, 0.7595, 0.6941], ["Nb", "2a", 0.482, 0.243, 0.7011], ["O", "2a", 0.1183, 0.9743, 0.9759], ["O", "2a", 0.1535, 0.6569, 0.7815], ["O", "2a", 0.1513, 0.2956, 0.7919], ["O", "2a", 0.248, 0.2903, 0.4734], ["O", "2a", 0.2661, 0.6808, 0.4715], ["O", "2a", 0.3224, 0.2919, 0.1246], ["O", "2a", 0.3306, 0.6679, 0.1184], ["O", "2a", 0.3201, 0.988, 0.6512], ["O", "2a", 0.3877, 0.9856, 0.3156]], "relaxed_in": "r²SCAN", "starting_structure": "a calculated one from the Alexandria database"}, "ground_state": {"method": "r²SCAN", "program": "dft", "energy_above_hull_meV_per_atom": 58, "magnetic_order": "none"}, "notes_on_the_results": {"notes": ["Every transition is moved up by 1.02 eV, which makes the least direct gap 4.42 eV, as in HSE06. The band gap in HSE06 is 4.29 eV, and without phonons nothing is absorbed between the two.", "The transition across r²SCAN's least direct gap, at the zone-boundary point k = (0.5, 0, −0.5), is weak: its Kane energy 2|p|²/m is 0.01 eV, as a mean over polarisations. The first transition at that point whose mean Kane energy is 1 eV or more lies 0.64 eV higher.", "The polarisations' onsets lie close together: their spread, from where one reaches 1 per μm to where all do, is 0.05 eV.", "Up to 11 eV, the mean ε₂, smoothed, has peaks of 8.4 at 6.1 eV and 5.3 at 10.4 eV."]}, "run_times": {"this_property": ["HSE06 single point with band energies (26 atoms, 16 k-points, bands at 4 k-points): 37 s on 16 vCPUs (AMD EPYC).", "r²SCAN single point with independent-particle optics, 2 runs (26 atoms, 54 k-points): 97 s (1 k-point for the optics, 70 empty bands) and 33 min (102 empty bands) on 4 vCPUs (AMD EPYC).", "Together these used 2.5 vCPU-hours."]}}